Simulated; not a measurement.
{"formula": "Cu3Sn", "space_group": "Pm-3m", "property": "orbital make-up of the electronic states", "method": {"name": "r²SCAN, with Löwdin's projections of the states", "program": "our DFT code", "known_error": "In our tests on 61 crystals, our DFT code and VASP agreed within 0.05 eV on a centre and 1 point on a share nine times in ten, but another choice of orbitals often changes a share by 10 to 60% of itself, and typically moves a centre by 0.1 eV, or by 0.3 for an early metal's d and 0.7 for a metal's p."}, "notes": ["Our DFT code projects the states on free atoms' orbitals, made orthogonal by Löwdin's method, and our own script averages over energy, so counts and shares are approximate.", "A shell's centre is the mean energy of the middle 80% of its filled states, over all its element's atoms, and its marks are the means around their 10% and 90% points. Its count includes its share of the bonds, so a formally empty shell has one too.", "Energies are from the Fermi level, and states are counted down to −12 eV, or −17 for Sn 5s and Sn 5p. A shell may have gaps between its marks, so its centre is a mean and needn't be a level. Weight in a distant band can pull a mark far out, and the centre too.", "Densities of states are of both spins, and are converged to about 5%, except beside narrow peaks and in dips. Those at the Fermi level are averaged over about 0.1 eV, so beside a steep edge they take in its tail.", "The rest of the states lies in shells that aren't named, such as most elements' outer s, or in no orbital, as between the atoms. Most metals' empty p shells aren't projected on, so their neighbours' counts and shares take in part of that weight.", "These states are calculated without spin–orbit coupling, which would split Sn 5p.", "The remaining notes are on the crystal's structure and ground state.", "r²SCAN puts grey tin, the reference for Sn, about 0.1 eV per atom too far below white tin, the metal (against the real difference in Mehl et al., arXiv:2010.07168). So a metal's formation energy can be about 0.1 eV too high for each Sn atom, as our fit to measured intermetallics also finds, with a wide scatter. That changes its energy above the hull only where elemental Sn is a competing phase."], "caution": "The crystal's structure or ground state is in some doubt; see the notes after the results.", "structure": {"cell": {"a": 3.829}, "sites": [["Cu", "3c", 0, 0.5, 0.5], ["Sn", "1a", 0, 0, 0]], "relaxed_in": "r²SCAN", "starting_structure": "a calculated one from the Alexandria database"}, "values": {"filled_shells": {"Cu 3d": {"electrons_per_atom": 9.8, "centre_eV": -3.41, "lower_mark_eV": -4.6, "upper_mark_eV": -2.4}, "Sn 5s": {"electrons_per_atom": 1.5, "centre_eV": -8.18, "lower_mark_eV": -10.8, "upper_mark_eV": -1.9}, "Sn 5p": {"electrons_per_atom": 3.3, "centre_eV": -4.15, "lower_mark_eV": -7.3, "upper_mark_eV": -0.7}}, "states_at_the_fermi_level_per_eV_per_atom": 0.27, "mean_states_per_eV_per_atom_in_ranges_from_the_fermi_level": {"−1.5 to 0 eV": 0.36, "−0.3 to 0 eV": 0.29, "0 to 0.3 eV": 0.27, "0 to 1.5 eV": 0.25}, "shares_at_the_fermi_level_percent": {"Sn 5p": 41, "Cu 3d": 25, "Sn 5s": 9, "the rest": 25}, "states_at_the_fermi_level_per_eV_per_atom_of_its_element": {"Cu 3d": 0.09, "Sn 5s": 0.098, "Sn 5p": 0.45}}, "ground_state": {"method": "r²SCAN", "program": "our DFT code", "energy_above_hull_meV_per_atom": 74, "magnetic_order": "none"}, "notes_on_the_results": {"notes": ["Within 1.5 eV of the Fermi level the density of states, per eV and atom and averaged over about 0.1 eV, is highest (0.53) at the lower end of that range. Within 1.5 eV of the Fermi level it is lowest (0.23) at +1.20 eV.", "The remaining notes are on the crystal's structure and ground state.", "Another structure of this formula, one from the Materials Project in space group P6_3/mmc, lies 47 meV per atom below the crystal."]}, "run_times": {"this_property": ["Our DFT code, r²SCAN single point with density of states (4 atoms, 9×9×9 k-mesh, 17×17×17 k-mesh for the density of states): 10 s on 4 vCPUs (AMD EPYC)."]}}